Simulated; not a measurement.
{"formula": "Zn2MnS3", "space_group": "Cc", "property": "band gap", "method": {"name": "HSE06, without phonons or spin–orbit coupling", "program": "dft", "known_error": "In our tests on eight chalcogenides of divalent manganese, HSE06 missed the measured gap by 0.3 eV on average, and was about 1 eV too narrow in the one oxide."}, "notes": ["Whether the gap is direct is judged in the zone of the magnetic cell, which is twice as large as the crystal's primitive cell and folds its bands.", "Excitations within a partly filled d shell can absorb light far below this gap.", "The remaining notes are on the crystal's structure and ground state.", "r²SCAN can choose the wrong magnetic order, or give one to a crystal that really has none."], "values": {"band_gap_eV": 3.46, "gap_type": "direct", "least_direct_gap_eV": 3.46}, "structure": {"cell": {"a": 6.68, "b": 11.579, "c": 6.645, "beta": 109.29}, "sites": [["Zn", "4a", 0.0001, 0.0836, -0.0002], ["Zn", "4a", 0, 0.2475, 0.5], ["Mn", "4a", 0.501, 0.083, 0.4997], ["S", "4a", 0.1185, 0.0822, 0.3723], ["S", "4a", 0.1286, 0.2463, 0.8732], ["S", "4a", 0.1298, 0.412, 0.3804]], "relaxed_in": "r²SCAN", "starting_structure": "a calculated one from the Alexandria database"}, "ground_state": {"method": "r²SCAN", "program": "dft", "energy_above_hull_meV_per_atom": 13, "band_gap_eV": 2.7, "magnetic_order": "antiferromagnetic"}, "run_times": {"this_property": ["HSE06 single point with band energies (24 atoms, 18 k-points, bands at 9 k-points, spin-polarised): 2.6 min on 16 vCPUs (AMD EPYC)."]}}